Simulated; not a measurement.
{"formula": "Cu2HgO4", "space_group": "I4_1/a", "property": "point defect", "of": {"defect": "Hg on Cu's site"}, "method": {"name": "HSE06 supercell at one k-point, with the atoms held where r²SCAN left them after a search in PBEsol, and corrected for its size", "program": "VASP 6.6.1, with our DFT code for the band gap and the permittivities, and pydefect 0.10.1 for the correction"}, "notes": ["Charges from +1 to −1 were calculated, in a supercell of 84 atoms whose images lie 10.2 Å apart. There, at one mean-value k-point, away from Γ, VASP relaxed eight defect structures with PBEsol, and then, with r²SCAN, the best at each charge that the defect held. A relaxation stops, often at its first step in the second functional, once it is predicted to gain under 4 meV more in the first or 8 meV in the second, and that gain is counted. One that runs out of steps may have up to 50 meV left. The size correction (after Kumagai and Oba) uses a static permittivity of 14.0 to 18.8 by axis, from our DFT code's perturbation theory with r²SCAN. That functional gives this crystal a direct gap of only 0.51 eV, so the permittivity is a rough one, from a coarse k-mesh that avoids the points of high symmetry.", "This Hg has no valence electron left to give once the defect's charge is −1, so at +1 the further holes are on the host's atoms. Only the nearest neighbours are listed, so longer bonds may be left out."], "caution": "Some of these results are doubtful; see the notes after them.", "structure": {"origin_choice": 2, "cell": {"a": 5.762, "c": 9.348}, "sites": [["Cu", "8c", 0, 0, 0], ["Hg", "4b", 0, 0.25, 0.625], ["O", "16f", 0.1367, 0.0211, 0.824]], "relaxed_in": "r²SCAN", "starting_structure": "a calculated one, made by putting other elements into a structure from the Materials Project or the Crystallography Open Database and relaxing it with the learned potential PET-OMat"}, "values": {"host_band_gap_eV": 1.61, "stable_charges": [1, 0], "transition_levels": [{"charges": "+1/0", "above_valence_band_eV": 0.88, "below_conduction_band_eV": 0.72}]}, "ground_state": {"method": "r²SCAN", "program": "our DFT code", "energy_above_hull_meV_per_atom": 0, "magnetic_order": "none"}, "notes_on_the_results": {"notes": ["VASP then ran HSE06 on two of the defect's structures and on the perfect cell, with the atoms held. Those are the states that were stable in r²SCAN or might become so, and the hybrid hasn't tested any other charge. The valence-band top is the perfect cell's highest level, moved by r²SCAN's step from its k-point to the true top, and the gap of 1.6 eV is HSE06's by our DFT code. These values leave out spin–orbit coupling, which narrows the ground state's gap by 0.02 eV.", "As the Fermi level rises through the gap, the defect's charge goes from +1 to 0. (+1/0) lies 0.88 eV above the valence-band top and 0.72 eV below the conduction-band bottom. No negative state was found to be stable in the gap.", "Counting from the valence-band top, the study from r²SCAN's energies, in the same gap, has (+1/0) at 1.15 eV.", "At a charge of 0, with one unpaired electron and 88% of the atoms' spin on one Hg and four O, it has 4 O at 2.08 Å, where Cu had 4 O at 1.83 Å. At a charge of +1, it has 4 O at 2.03 Å, where Cu had 4 O at 1.83 Å.", "Not every starting structure settled in the search for a distortion that traps an electron at a charge of +1, so a lower state at a charge of 0 may have been missed.", "The remaining notes are on the crystal's structure and ground state.", "Learned potentials relaxed some other structures of this formula and put them higher, and DFT didn't calculate them, so one may still be lower.", "In r²SCAN, a gap as narrow as this crystal's is often half the real one, or less."], "on_the_method": {"known_error": "This sort of defect wasn't checked systematically, but donors' levels deeper than 0.1 eV were 0.3 eV from measured ones on average, and anion vacancies' 0.5 eV."}}, "run_times": {"this_property": ["Our DFT code, r²SCAN single point (14 atoms, 4×4×4 k-mesh): 6 s on 4 vCPUs (Intel Xeon).", "Our DFT code, HSE06 single point with band energies (14 atoms, 5×5×5 k-mesh, bands at 1 k-point): 1.8 min on 16 vCPUs (Intel Xeon).", "Our DFT code, r²SCAN single point with band energies (14 atoms, 5×5×5 k-mesh, bands at 4 k-points): 6 s on 4 vCPUs (Intel Xeon).", "Our DFT code, r²SCAN DFPT permittivity and Born charges with their ground state (14 atoms, 4×4×4 k-mesh): 4.7 min on 16 vCPUs (Intel Xeon).", "Our DFT code, r²SCAN DFPT Γ-point phonons with their ground state (14 atoms, 4×4×4 k-mesh): 16 min on 16 vCPUs (Intel Xeon).", "pydefect, finite-size charge corrections, 9 runs: 2 to 3 s each on 4 vCPUs, summing to 19 s.", "Its runs, timed or not, include those on the perfect crystal, and the semilocal search for the defect's structures."]}}